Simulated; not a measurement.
{"formula": "Ta4CoB", "space_group": "P4/mcc", "property": "plasma frequency and Fermi velocity", "method": {"name": "r²SCAN", "program": "The DFT code and BoltzTraP2 26.3.1", "known_error": "In our tests on 28 metals, its plasma frequencies missed the measured ones by 13% in the median and were mostly too high, most of all in the magnets Fe and FeSn, at 1.7 and 2.6 times the measured."}, "notes": ["BoltzTraP2 interpolated the bands from 1950 irreducible k-points. The sums over the Fermi surface are at 300 K, without spin–orbit coupling. The plasma frequency is Drude's, unscreened. All electrons are taken to have one mean free path λ, which isn't calculated. Correlations that make electrons heavier are left out.", "The remaining notes are on the crystal's structure and ground state.", "r²SCAN puts the magnetic metals Cr, Fe and Co too low in energy beside many of their compounds, so one that has been made can seem unstable, most of all where that element is among its competing phases."], "structure": {"cell": {"a": 5.934, "c": 4.93}, "sites": [["Ta", "8m", 0.1711, 0.3453, 0], ["Co", "2a", 0, 0, 0.25], ["B", "2c", 0.5, 0.5, 0.25]], "relaxed_in": "r²SCAN", "starting_structure": "a guess, made by putting other elements into a structure that a learned potential had relaxed, and scaling its cell"}, "values": {"plasma_frequency_eV": 2.78, "rms_fermi_velocity_1e5_m_per_s": 2.51, "resistivity_times_mean_free_path_1e-16_ohm_m2": 17.7, "lowest_plasma_frequency_eV": 2.59, "highest_plasma_frequency_eV": 3.13, "resistivity_times_mean_free_path_along_best_axis_1e-16_ohm_m2": 15.4, "resistivity_times_mean_free_path_along_worst_axis_1e-16_ohm_m2": 19.1}, "ground_state": {"method": "r²SCAN", "program": "dft", "energy_above_hull_meV_per_atom": 60, "magnetic_order": "none"}, "notes_on_the_results": {"notes": ["The plasma frequency is 2.59 eV in the ab plane and 3.13 along c, with a root mean square of 2.78. On their own k-mesh, these sums have 0.68 states per eV and atom at the Fermi level.", "The resistivity times λ is 19.1 × 10⁻¹⁶ Ω m² in the ab plane and 15.4 along c, with a harmonic mean of 17.7."]}, "run_times": {"this_property": ["r²SCAN single point with band energies (12 atoms, 250 k-points, bands at 58 k-points): 17 s on 4 vCPUs (AMD EPYC).", "r²SCAN single point with band energies, 9 runs (12 atoms, 250 k-points): from 9 s (bands at 125 k-points) to 35 s (bands at 975 k-points) on 16 vCPUs (AMD EPYC), summing to 2.6 min.", "BoltzTraP2, band interpolation and Boltzmann transport, 5 runs (12 atoms, 9 bands): from 3 s (58 irreducible k-points) to 30 s (1,950 irreducible k-points) on 4 vCPUs (Intel Xeon), summing to 46 s.", "Together these used 47 vCPU-minutes."]}}